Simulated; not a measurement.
{"formula": "BaIr2Sn2", "space_group": "I4/mmm", "property": "optical response and colour of a metal", "method": {"name": "r²SCAN", "program": "dft", "known_error": "In our tests on 21 metals, its reflectance near 633 nm missed the measured one by 4 percentage points in the median, but by 19 to 28 in copper, TiN and AuAl₂, and in an earlier test by 38 in VN."}, "notes": ["The spectrum is that of independent particles, without local fields or spin–orbit coupling. The free electrons' damping isn't calculated, but taken as 0.1 eV. The transitions between bands are smeared by 0.1 eV, and their lifetimes, which would smooth peaks and dips, are left out.", "A reflectance is a flat surface's at normal incidence, and the colour is that of its mirror reflection in daylight. They and ε are means over polarisations. The film is free-standing and has that mean ε, and the sunlight is AM1.5G. The sphere is far smaller than the wavelength, and a value for a range is a mean over photon energy. The dip is the lowest clear local minimum from 390 to 750 nm, and its place is only rough.", "The lowest plasmon is taken as the first energy at which ε₁ rises through zero with an ε₂ under 2, or under 5 if that zero is sharp. The strongest peak of energy loss can lie far higher. Over 8 eV ε₁ often grazes zero, so the plasmon can be many eV wide, and another zero could have counted. Its energy hasn't been tested against measurement."], "caution": "The crystal's structure or ground state is in some doubt; see the notes after the results.", "values": {"unscreened_plasma_energy_of_free_electrons_eV": 3.41, "least_unscreened_plasma_energy_over_polarisations_eV": 2.79, "polarisation_of_plasmon_and_onset": "along c", "lowest_plasmon_eV": 12.4, "interband_onset_eV": null, "reflectance_percent": {"450 nm": 47, "550 nm": 47, "633 nm": 42, "650 nm": 42}, "permittivity_at_633_nm": {"ε1": 4.5, "ε2": 14}, "dip_in_reflectance": {"wavelength_nm": 630, "reflectance_percent": 42}, "interband_ε2": {"0.5 eV": 15, "0.75 eV": 23, "1 eV": 22, "1.25 eV": 20, "1.5 eV": 24, "2 eV": 14, "3 eV": 11, "5 eV": 7.0}, "colour_CIELAB": {"L*": 73, "a*": -2, "b*": -1, "C*": 2}, "sunlight_absorbed_by_an_opaque_piece_percent": 50, "daylight_through_a_10_nm_film_percent": 29, "width_of_hyperbolic_range_eV": 0.0, "absorption_of_a_small_sphere_in_water_um2_per_um3": {"400 to 700 nm": 16, "700 to 1350 nm": 7.3}, "mean_interband_ε2_from_800_to_2500_nm": 21}, "structure": {"cell": {"a": 4.471, "c": 12.03}, "sites": [["Ba", "2a", 0, 0, 0], ["Ir", "4d", 0, 0.5, 0.25], ["Sn", "4e", 0, 0, 0.3636]], "relaxed_in": "r²SCAN", "starting_structure": "a calculated one from the Alexandria database"}, "ground_state": {"method": "r²SCAN", "program": "dft", "energy_above_hull_meV_per_atom": 27, "magnetic_order": "none"}, "notes_on_the_results": {"notes": ["The free electrons' plasma energy is 3.41 eV (2.8 across c and 4.4 along c). The plasmon is given for light polarised along c, where the crystal conducts best. That polarisation's ε₁ first rises through zero at 1.75 eV, but with an ε₂ of 6.2 that is too damped to count as a plasmon. The lowest zero that is sharp, or has little loss, is the plasmon at 12.40 eV.", "Up to 8 eV, the mean ε₂ of the transitions between bands has a local peak of 24 at 0.9 eV. For light polarised along c, the ε₂ of the transitions between bands is already over 1 at 0.3 eV, the lowest energy that is looked at, so no onset is given. A clear window, in which it stays under 1 just above the plasmon, is looked for only where the plasmon lies under 5 eV.", "At 633 nm, by axis, ε is 4.6 + 18i across c and 4.4 + 6.8i along c. Depending on the polarisation, it reflects 48% across c and 29% along c, a contrast of 19 points.", "Between 0.5 and 5 eV, a small sphere of it in water absorbs with its most prominent peak at 1.68 eV, where its cross-section for each volume is 14 μm² per μm³ and ε is −1.5 + 6.6i for the polarisation that absorbs most. By 5 eV that cross-section has risen further, to 55. The sphere's plasmon needs ε₁ near −3.5 and a small ε₂.", "From 2.69 eV to 4.59 eV, ε₁ is negative for one polarisation and positive for another, and that is the widest of several such stretches. But to count as hyperbolic it has to be larger in size than ε₂ in both, and no such range is 0.05 eV wide. Within that stretch it comes nearest at 3.28 eV, where ε is −3.5 + 10i across c and 5.0 + 5.5i along c.", "The remaining notes are on the crystal's structure and ground state.", "Another structure of this formula, one from OQMD in space group P4/nmm, lies 13 meV per atom below the crystal."]}, "run_times": {"this_property": ["r²SCAN single point with independent-particle optics (5 atoms, 512 k-points, 87 bands, k·p interpolation between the k-points): 48 s on 4 vCPUs (AMD EPYC)."]}}